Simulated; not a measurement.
{"formula": "HfTi2Ni2Pd2As4", "space_group": "Pm", "property": "relaxed structure and formation energy", "method": {"name": "r²SCAN", "program": "dft", "known_error": "On compounds other than oxides and halides in our tests, it missed measured formation enthalpies by 0.06 eV per atom and volumes by 1.6% on average. Its competing phases and elements may have used any of our builds. Put on one zero, their energies agreed within 0.13 meV per atom in nine of ten, but about one magnetic run in fifty ended in another state."}, "notes": ["A learned potential took the relaxation's first steps, and DFT finished it. No distortion of lower symmetry was looked for, except any that an order of spins or orbitals brings, so the crystal may be unstable against one.", "The values with spin–orbit coupling rest on a further run, with no atom moved. All the others leave it out.", "The hull is built from a list of measured and predicted phases of these elements, in the same method. Most of those were relaxed by a learned potential and then loosely by DFT, which in a few left the potential's cell as it was.", "In our tests the cohesive energies of 22 transition metals missed by 0.4 eV per atom on average, and a compound carries its elements' errors in proportion.", "The states at the Fermi level are averaged over about 0.1 eV.", "A label such as Ti1 counts that element's sites, in the structure's order.", "The formation energy is relative to hcp Hf, ω-Ti (lower in r²SCAN than its usual form), ferromagnetic fcc Ni, fcc Pd (ferromagnetic in r²SCAN, unlike the real metal; the moments lower that metal by about 10 meV per Pd atom) and black As (not its usual form).", "Our list of phases has no other structure of this formula, so none was compared."], "structure": {"cell": {"a": 6.289, "b": 3.79, "c": 7.384, "beta": 89.98}, "sites": [["Hf", "1a", 0, 0, 0], ["Ti", "1b", 0.0812, 0.5, 0.3703], ["Ti", "1b", 0.5779, 0.5, 0.5043], ["Ni", "1a", 0.8974, 0, 0.6287], ["Ni", "1b", 0.6982, 0.5, 0.1266], ["Pd", "1a", 0.4082, 0, 0.2406], ["Pd", "1b", 0.1649, 0.5, 0.7422], ["As", "1a", 0.2995, 0, 0.5616], ["As", "1a", 0.7976, 0, 0.3223], ["As", "1b", 0.3057, 0.5, 0.0554], ["As", "1b", 0.7574, 0.5, 0.8069]], "relaxed_in": "r²SCAN", "before_relaxation": {"source": "a calculated one from the Open Quantum Materials Database", "space_group": "Pm", "cell": {"a": 6.285, "b": 3.822, "c": 7.444, "beta": 90.11}, "sites": [["Hf", "1a", 0, 0, 0], ["Ti", "1b", 0.0816, 0.5, 0.3716], ["Ti", "1b", 0.5797, 0.5, 0.5023], ["Ni", "1a", 0.9004, 0, 0.6275], ["Ni", "1b", 0.6981, 0.5, 0.1262], ["Pd", "1a", 0.404, 0, 0.2432], ["Pd", "1b", 0.1687, 0.5, 0.7434], ["As", "1a", 0.3047, 0, 0.5657], ["As", "1a", 0.7985, 0, 0.3216], ["As", "1b", 0.3074, 0.5, 0.0563], ["As", "1b", 0.7564, 0.5, 0.8059]]}}, "values": {"formation_energy_eV_per_atom": -0.75, "energy_above_hull_meV_per_atom": 42, "cohesive_energy_eV_per_atom": 4.82, "band_gap_eV": 0.0, "states_at_fermi_level_per_eV_per_atom": 0.16, "unenhanced_sommerfeld_coefficient_mJ_per_K2_per_mol_of_atoms": 0.37, "density_g_per_cm3": 8.53, "volume_Å3_per_atom": 16.0, "magnetic_order": "none", "formation_energy_with_spin_orbit_eV_per_atom": -0.749, "band_gap_with_spin_orbit_eV": 0.0, "states_at_fermi_level_with_spin_orbit_per_eV_per_atom": 0.15, "dimensions_of_bonding": 3, "is_polar": true, "nearest_neighbours_Å": {"Ni–As": 2.35, "Pd–As": 2.42, "Ti–As": 2.5, "Hf–As": 2.7}, "neighbours": {"Hf": "5 As (1 at 2.70, 2 at 2.73 and 2 at 2.82 Å), 3 Ni (1 at 2.82 and 2 at 2.84 Å), 3 Pd (2 at 2.88 and 1 at 3.12 Å) and 2 Ti at 3.37 Å [1 more As at 3.74 Å]", "Ti1": "5 As (2 at 2.63, 1 at 2.72 and 2 at 2.73 Å), 3 Pd (1 at 2.80 and 2 at 2.96 Å), 3 Ni (2 at 2.93 and 1 at 3.01 Å), 2 Ti at 3.28 and 3.32 Å and 2 Hf at 3.37 Å", "Ti2": "5 As (1 at 2.50, 2 at 2.61 and 2 at 2.70 Å), 3 Ni (1 at 2.89 and 2 at 2.91 Å), 3 Pd (2 at 2.92 and 1 at 3.14 Å) and 2 Ti at 3.28 and 3.32 Å", "Ni1": "4 As (1 at 2.35, 2 at 2.47 and 1 at 2.58 Å), 2 Pd at 2.67 Å, 1 Hf at 2.82 Å and 4 Ti (2 at 2.91 and 2 at 2.93 Å) [NiAs₄ tetrahedron, angles 94 to 117°]", "Ni2": "4 As (1 at 2.39, 2 at 2.46 and 1 at 2.52 Å), 2 Pd at 2.76 Å, 2 Hf at 2.84 Å and 2 Ti at 2.89 and 3.01 Å", "Pd1": "4 As (2 at 2.42, 1 at 2.47 and 1 at 2.52 Å), 2 Ni at 2.76 Å, 4 Ti (2 at 2.92 and 2 at 2.96 Å) and 1 Hf at 3.12 Å [PdAs₄ tetrahedron, angles 92 to 118°]", "Pd2": "4 As (2 at 2.47, 1 at 2.48 and 1 at 2.61 Å), 2 Ni at 2.67 Å, 2 Ti at 2.80 and 3.14 Å and 2 Hf at 2.88 Å [PdAs₄ tetrahedron, angles 100 to 116°]", "As1": "3 Pd at 2.47 Å, 1 Ni at 2.58 Å and 4 Ti (2 at 2.61 and 2 at 2.73 Å)", "As2": "3 Ni (1 at 2.35 and 2 at 2.46 Å), 1 Pd at 2.52 Å, 4 Ti (2 at 2.63 and 2 at 2.70 Å) and 1 Hf at 2.70 Å", "As3": "3 Pd (2 at 2.42 and 1 at 2.48 Å), 1 Ni at 2.52 Å, 1 Ti at 2.72 Å and 2 Hf at 2.73 Å", "As4": "3 Ni (1 at 2.39 and 2 at 2.47 Å), 1 Ti at 2.50 Å, 1 Pd at 2.61 Å and 2 Hf at 2.82 Å"}, "shortest_distances_of_other_pairs_Å": {"Hf–Hf": 3.79, "Ni–Ni": 3.79, "Pd–Pd": 3.79}, "lowest_mixture_of_other_formulas": [{"formula": "Ti3Ni4As4", "space_group": "Pm", "share_of_atoms": 0.5, "formation_energy_eV_per_atom": -0.76, "structure_is_from": "OQMD"}, {"formula": "Hf3Pd4As4", "space_group": "Pm", "share_of_atoms": 0.283, "formation_energy_eV_per_atom": -0.847, "structure_is_from": "OQMD"}, {"formula": "HfPd5As", "space_group": "P4/mmm", "share_of_atoms": 0.097, "formation_energy_eV_per_atom": -0.684, "structure_is_from": "Alexandria"}, {"formula": "TiAs", "space_group": "P6_3/mmc", "share_of_atoms": 0.091, "formation_energy_eV_per_atom": -1.06, "structure_is_from": "the Materials Project"}, {"formula": "PdAs2", "space_group": "Pa-3", "share_of_atoms": 0.03, "formation_energy_eV_per_atom": -0.345, "structure_is_from": "the Materials Project"}], "energy_above_that_mixture_meV_per_atom": 42}, "notes_on_the_results": {"notes": ["Through its 5 As, Hf shares edges with 2 Hf, 2 Ti, 3 Ni and 3 Pd, and corners with 4 Ti, 5 Ni and 3 Pd. Through its 5 As, Ti1 shares edges with 2 Hf, 4 Ti, 3 Ni and 3 Pd, and corners with 4 Ti (Ti–As–Ti 139 to 142°), 3 Ni and 5 Pd. Through its 5 As, Ti2 shares edges with 4 Ti, 3 Ni and 3 Pd, and corners with 4 Hf, 4 Ti (Ti–As–Ti 139 to 142°), 5 Ni and 3 Pd. Through its 4 As, Ni1 shares edges with 1 Hf, 4 Ti and 2 Pd, and corners with 3 Hf, 2 Ti, 6 Ni (Ni–As–Ni 100 to 129°) and 2 Pd. Through its 4 As, Ni2 shares edges with 2 Hf, 2 Ti and 2 Pd, and corners with 2 Hf, 6 Ti, 6 Ni (Ni–As–Ni 101 to 129°) and 2 Pd. Through its 4 As, Pd1 shares edges with 1 Hf, 4 Ti and 2 Ni, and corners with 3 Hf, 2 Ti, 2 Ni and 6 Pd (Pd–As–Pd 103 to 128°). Through its 4 As, Pd2 shares edges with 2 Hf, 2 Ti and 2 Ni, and corners with 6 Ti, 2 Ni and 6 Pd (Pd–As–Pd 100 to 128°).", "No lower state came from starting with parallel or opposed spins.", "It has no gap, as the valence and conduction bands overlap, by at least 0.27 eV.", "With spin–orbit coupling it has no gap, as the valence and conduction bands overlap by at least 0.24 eV. Without it there is none, as they overlap by at least 0.27 eV. The two overlaps come from different k-points, so a change in them needn't all be the coupling's."]}, "run_times": {"relaxation_and_ground_state": ["The learned potential PET-OMat, first guess at the structure, which DFT may not use (11 atoms): 7 s on 4 vCPUs (AMD EPYC).", "r²SCAN single point, 4 runs (11 atoms): from 23 s (54 k-points, spin-polarised) to 37 s (224 k-points, light settings) on 4 vCPUs, summing to 2.0 min.", "r²SCAN single point, 9 runs: from 15 s (11 atoms, 192 k-points, spin-polarised, light settings) to 72 s (22 atoms, 112 k-points, spin-polarised, light settings) on 16 vCPUs (Intel Xeon), summing to 5.5 min.", "r²SCAN relaxation (11 atoms, 216 k-points, 5 steps): 20 s on 16 vCPUs (Intel Xeon).", "r²SCAN single point with band energies, 3 runs (11 atoms, 270 k-points): from 22 s (bands at 35 k-points) to 66 s (bands at 1,166 k-points) on 16 vCPUs (Intel Xeon), summing to 2.3 min.", "r²SCAN single point with band energies (11 atoms, 270 k-points, bands at 9 k-points): 71 s on 4 vCPUs (Intel Xeon).", "r²SCAN single point with density of states (11 atoms, 96 k-points, 768-point k-mesh for the density of states): 12 s on 16 vCPUs (AMD EPYC).", "r²SCAN+SOC single point with density of states (11 atoms, 96 k-points, 768-point k-mesh for the density of states): 1.7 min on 16 vCPUs (Intel Xeon).", "r²SCAN+SOC single point with band energies (11 atoms, 96 k-points, bands at 16 k-points): 48 s on 16 vCPUs (Intel Xeon).", "Together these used 3.1 vCPU-hours."]}}